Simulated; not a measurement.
{"formula": "LaOF", "space_group": "Pnma", "property": "Bader charges", "method": {"name": "r²SCAN, with Bader's analysis of the density", "program": "our DFT code", "known_error": "In our tests on over 100 crystals, our DFT code's and VASP's mean charges of an element differed by 0.01 e in the median, and by about 0.3 e at most, in perchlorates, where our DFT code's match a calculation with all the electrons."}, "notes": ["A Bader charge is not an oxidation state: in a salt it's usually smaller, and in an alloy it also counts how the atoms share the space.", "Our own script averages the atoms' charges, and gives any maximum of the density on a bond between two like atoms of a non-metal or metalloid to those atoms.", "The remaining notes are on the crystal's structure and ground state.", "The gap in r²SCAN is typically 20 to 30% too narrow, by our tests."], "caution": "The crystal's structure or ground state is in some doubt; see the notes after the results.", "structure": {"cell": {"a": 8.123, "b": 4.049, "c": 5.787}, "sites": [["La", "4c", 0.1276, 0.25, 0.2152], ["O", "4c", 0.3633, 0.25, 0.4867], ["F", "4c", 0.3922, 0.25, 0.987]], "relaxed_in": "r²SCAN", "starting_structure": "a calculated one from the Open Quantum Materials Database"}, "values": {"mean_charges_e": {"La": 2.21, "O": -1.38, "F": -0.83}, "mean_basin_volumes_Å3": {"La": 18.3, "O": 16.0, "F": 13.4}}, "ground_state": {"method": "r²SCAN", "program": "our DFT code", "energy_above_hull_meV_per_atom": 16, "magnetic_order": "none"}, "notes_on_the_results": {"notes": ["The remaining notes are on the crystal's structure and ground state.", "The crystal lies 16 meV per atom above another structure of this formula, one from the Materials Project in space group P4/nmm."]}, "run_times": {"this_property": ["Our DFT code, r²SCAN single point with Bader charges (12 atoms, 210 k-points): 16 s on 4 vCPUs (AMD EPYC)."]}}